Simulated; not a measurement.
{"material": "Al₀.₃₇₅Ga₀.₆₂₅N/In₀.₂₅Al₀.₇₅N on GaN(0001)", "family": "junctions of wurtzite nitrides and oxides", "design": {"substrate": "GaN", "face": "0001", "first": "Al0.375Ga0.625N", "second": "In0.25Al0.75N"}, "junction": "Al₀.₃₇₅Ga₀.₆₂₅N/In₀.₂₅Al₀.₇₅N on GaN(0001)", "substrate": "GaN", "face": "0001", "method": "VASP 6.6.1, with our DFT code for larger cells. Each layer is strained to the substrate's lattice and relaxed in r²SCAN+rVV10. Its band edges are HSE06's, plus the shift that spin–orbit coupling gives the valence edge in r²SCAN. A superlattice of the two, relaxed in r²SCAN, lines them up. An alloy's conduction edge is the centre of its lowest unfolded valley. For the second layer, our DFT code then relaxed the small cell and several random ones of 256 atoms in r²SCAN+rVV10, under the same strain, and calculated their levels in HSE06. The random cells' mean edges take the place of the small cell's. They are lined up with that cell by the mean potential at their atoms. The two programs' energies are matched at the small cell's highest filled and lowest empty levels, and our DFT code's unfolded weights are scaled to match VASP's in the small cell. The superlattice, the spin–orbit shift and the structures that are shown are the small cell's.", "check_against_measurements": {"summary": "Against ten measured wurtzite junctions, all with GaN or ZnO as one side, changes in the barrier for holes were worse than predicting none. That comes from ScAlN on GaN, which missed a second-hand value (Jin et al., 2020, as quoted by Lonergan et al., 2026) by 0.79 eV. Our DFT code gives the same barrier within 0.01, and the cause is unchecked. Scandium was left out of these rules after that was seen. The other nine missed by 0.07 on average, where their measured barriers average only 0.11 and none is over 0.25, so they miss the bar too. Of four barriers for electrons, two came out at about half the measured value, and one at over twice it. Larger barriers are unchecked, and the gaps weren't scored.", "properties": {"barrier for electrons": {"bar": "missed, with only four measured junctions against the six needed, which were 0.18 eV off on barriers that average 0.33", "least_change_taken_as_resolved": "0.35 eV"}, "barrier for holes": {"bar": "missed, with an error in a change of 0.25 eV, or 0.09 without one junction with scandium, where predicting no change has 0.17 and the bar is half of that", "least_change_taken_as_resolved": "0.35 eV"}}, "failed": {"barrier for holes, counting one junction with scandium, which was then left out of the family": "an error in a change of 0.25 eV, against a bar of 0.09 and 0.17 for predicting no change"}}, "limits": "The atoms are at rest and the interfaces abrupt. Each layer is taken as coherent and uniform, whether or not it could be grown so. This method's gaps are mostly too small, by up to about 0.3 eV in cubic III–V compounds, 0.5 in cubic II–VI ones and 0.9 in ZnO, so it can close a narrow gap that is really open. On this polar face the layers' polarisation gives them fields. The barriers are the steps at the interfaces, without those. In the second layer, the small cell lines indium up in a chain, which tends to lift and split its top valence levels. That is why the edges are from larger cells. The splitting and the structures that are shown, the superlattice's too, have the chain, and aren't the random alloy's. The random cells' standard errors are only from the scatter between them, and their edges aren't known to have converged with their size. In the second layer, the highest level of some random cells is a tail state with little of Γ's weight, and their band itself lies lower. The alloy of the first layer has only its small cell. An alloy's small cell can split its top valence bands without any strain, which lifts its valence edge. The small cell also mixes the valleys, so the conduction edge can lie 0.3 eV or more above the cell's lowest level, and is then uncertain by about 0.1. The line-up is the mean over two cuts of the alloy's cell, of which the first is shown. The check against measurements was made without the larger cells, so it doesn't test that step.", "definition": "A barrier is the step in energy that a carrier meets in passing from the first layer into the second, as the mean of the superlattice's two interfaces. For electrons it is the second layer's conduction edge less the first's, and for holes the first layer's valence edge less the second's.", "barriers_eV": {"HSE06": {"electrons": -0.376, "holes": 0.053}, "HSE06 with spin–orbit coupling": {"electrons": -0.376, "holes": 0.055}}, "alignment_as_calculated": "of type II, with electrons in the second layer and holes in the first, whose edges lie 3.50 eV apart, though its smaller barrier is near enough to zero for the method's error to change the type", "fields_along_0001_in_the_superlattices_layers_MV_per_cm": [1.6, -0.5], "first_layer": {"material": "Al0.375Ga0.625N", "cell": "one special quasirandom structure of 32 atoms", "unstrained_a_by_Vegards_law_A": 3.152, "mean_strain_in_plane_percent": 0.95, "strain_along_growth_axis_percent": -0.32, "mean_tensile_stress_in_plane_GPa": 4.6, "mean_bond_lengths_A": {"Al–N": 1.905, "Ga–N": 1.954}, "band_gap_eV": {"HSE06": 3.881, "HSE06 with spin–orbit coupling": 3.881}, "HSE06_valleys_above_conduction_edge_eV": {"Γ": [0.0], "U": [1.75, 1.75, 1.75], "K": [2.44], "M": [2.48, 2.48, 2.48]}, "r2SCAN_splitting_of_top_two_valence_bands_by_strain_and_the_cells_low_symmetry_eV": 0.099, "structure_before_relaxing": {"cell_A": [[6.364, 0.0, 0.0], [-3.182, 5.511, 0.0], [0.0, 0.0, 10.146]], "symbols": ["Al", "N", "Ga", "N", "Ga", "N", "Al", "N", "Ga", "N", "Al", "N", "Ga", "N", "Ga", "N", "Ga", "N", "Ga", "N", "Ga", "N", "Al", "N", "Ga", "N", "Ga", "N", "Al", "N", "Al", "N"], "positions_A": [[0.0, 1.837, 1.268], [0.0, 1.837, 3.171], [1.591, 0.919, 3.805], [1.591, 0.919, 0.634], [0.0, 1.837, 6.341], [0.0, 1.837, 8.244], [1.591, 0.919, 8.878], [1.591, 0.919, 5.707], [-1.591, 4.593, 1.268], [-1.591, 4.593, 3.171], [0.0, 3.674, 3.805], [0.0, 3.674, 0.634], [-1.591, 4.593, 6.341], [-1.591, 4.593, 8.244], [0.0, 3.674, 8.878], [0.0, 3.674, 5.707], [3.182, 1.837, 1.268], [3.182, 1.837, 3.171], [4.773, 0.919, 3.805], [4.773, 0.919, 0.634], [3.182, 1.837, 6.341], [3.182, 1.837, 8.244], [4.773, 0.919, 8.878], [4.773, 0.919, 5.707], [1.591, 4.593, 1.268], [1.591, 4.593, 3.171], [3.182, 3.674, 3.805], [3.182, 3.674, 0.634], [1.591, 4.593, 6.341], [1.591, 4.593, 8.244], [3.182, 3.674, 8.878], [3.182, 3.674, 5.707]]}, "structure_after_relaxing": {"cell_A": [[6.364, 0.0, 0.0], [-3.182, 5.511, 0.0], [0.0, 0.0, 10.171]], "symbols": ["Al", "N", "Ga", "N", "Ga", "N", "Al", "N", "Ga", "N", "Al", "N", "Ga", "N", "Ga", "N", "Ga", "N", "Ga", "N", "Ga", "N", "Al", "N", "Ga", "N", "Ga", "N", "Al", "N", "Al", "N"], "positions_A": [[-0.002, 1.834, 1.246], [-0.004, 1.877, 3.152], [1.586, 0.923, 3.79], [1.552, 0.937, 0.621], [-0.001, 1.841, 6.356], [0.001, 1.798, 8.308], [1.588, 0.919, 8.894], [1.592, 0.921, 5.737], [-1.595, 4.593, 1.25], [-1.559, 4.571, 3.209], [0.002, 3.669, 3.798], [0.002, 3.635, 0.662], [-1.585, 4.591, 6.354], [-1.621, 4.614, 8.312], [0.005, 3.674, 8.888], [0.036, 3.692, 5.708], [3.184, 1.838, 1.224], [3.185, 1.839, 3.176], [4.777, 0.92, 3.801], [4.812, 0.934, 0.611], [3.184, 1.835, 6.376], [3.182, 1.834, 8.344], [4.777, 0.913, 8.883], [4.772, 0.88, 5.758], [1.593, 4.595, 1.251], [1.557, 4.574, 3.203], [3.179, 3.675, 3.812], [3.179, 3.68, 0.59], [1.587, 4.592, 6.354], [1.622, 4.614, 8.257], [3.177, 3.679, 8.87], [3.148, 3.691, 5.768]]}}, "second_layer": {"material": "In0.25Al0.75N", "cell": "one special quasirandom structure of 32 atoms, and 12 random cells of 256 for its edges", "unstrained_a_by_Vegards_law_A": 3.212, "mean_strain_in_plane_percent": -0.93, "strain_along_growth_axis_percent": 0.93, "mean_tensile_stress_in_plane_GPa": -3.3, "mean_bond_lengths_A": {"Al–N": 1.905, "In–N": 2.1}, "band_gap_eV": {"HSE06": 3.557, "HSE06 with spin–orbit coupling": 3.56}, "standard_errors_of_the_random_cells_mean_eV": {"valence_edge": 0.025, "conduction_edge": 0.009, "gap": 0.03}, "small_cells_HSE06_valleys_above_its_own_conduction_edge_eV": {"Γ": [0.0], "U": [1.8, 1.79, 1.79], "K": [2.21], "M": [2.65, 2.62, 2.6]}, "small_cells_r2SCAN_splitting_of_top_two_valence_bands_by_strain_and_its_low_symmetry_eV": 0.212, "small_cells_own_highest_level_above_the_valence_edge_eV": 0.071, "structure_before_relaxing": {"cell_A": [[6.364, 0.0, 0.0], [-3.182, 5.511, 0.0], [0.0, 0.0, 10.37]], "symbols": ["In", "N", "Al", "N", "Al", "N", "Al", "N", "Al", "N", "In", "N", "Al", "N", "Al", "N", "Al", "N", "Al", "N", "In", "N", "Al", "N", "Al", "N", "Al", "N", "In", "N", "Al", "N"], "positions_A": [[0.0, 1.837, 1.296], [0.0, 1.837, 3.241], [1.591, 0.919, 3.889], [1.591, 0.919, 0.648], [0.0, 1.837, 6.481], [0.0, 1.837, 8.426], [1.591, 0.919, 9.074], [1.591, 0.919, 5.833], [-1.591, 4.593, 1.296], [-1.591, 4.593, 3.241], [0.0, 3.674, 3.889], [0.0, 3.674, 0.648], [-1.591, 4.593, 6.481], [-1.591, 4.593, 8.426], [0.0, 3.674, 9.074], [0.0, 3.674, 5.833], [3.182, 1.837, 1.296], [3.182, 1.837, 3.241], [4.773, 0.919, 3.889], [4.773, 0.919, 0.648], [3.182, 1.837, 6.481], [3.182, 1.837, 8.426], [4.773, 0.919, 9.074], [4.773, 0.919, 5.833], [1.591, 4.593, 1.296], [1.591, 4.593, 3.241], [3.182, 3.674, 3.889], [3.182, 3.674, 0.648], [1.591, 4.593, 6.481], [1.591, 4.593, 8.426], [3.182, 3.674, 9.074], [3.182, 3.674, 5.833]]}, "structure_after_relaxing": {"cell_A": [[6.364, 0.0, 0.0], [-3.182, 5.511, 0.0], [0.0, 0.0, 10.408]], "symbols": ["In", "N", "Al", "N", "Al", "N", "Al", "N", "Al", "N", "In", "N", "Al", "N", "Al", "N", "Al", "N", "Al", "N", "In", "N", "Al", "N", "Al", "N", "Al", "N", "In", "N", "Al", "N"], "positions_A": [[0.014, 1.835, 1.274], [0.015, 1.711, 3.361], [1.579, 0.891, 3.894], [1.717, 0.845, 0.571], [-0.004, 1.798, 6.531], [-0.014, 1.81, 8.501], [1.592, 0.897, 9.108], [1.482, 0.834, 5.826], [-1.594, 4.614, 1.245], [-1.696, 4.683, 3.125], [-0.018, 3.708, 3.943], [-0.018, 3.819, 0.591], [-1.616, 4.593, 6.532], [-1.632, 4.587, 8.469], [-0.03, 3.68, 9.098], [-0.114, 3.601, 6.071], [3.171, 1.817, 1.283], [3.17, 1.826, 3.239], [4.784, 0.911, 3.844], [4.645, 0.863, 0.628], [3.193, 1.857, 6.5], [3.18, 1.849, 8.637], [4.755, 0.915, 9.172], [4.905, 0.982, 5.718], [1.582, 4.607, 1.238], [1.694, 4.664, 3.147], [3.198, 3.702, 3.767], [3.186, 3.665, 0.696], [1.656, 4.598, 6.568], [1.603, 4.586, 8.69], [3.189, 3.671, 9.203], [3.339, 3.761, 5.649]]}}, "superlattice_before_relaxing": {"cell_A": [[6.364, 0.0, 0.0], [-3.182, 5.511, 0.0], [0.0, 0.0, 30.869]], "symbols": ["Al", "N", "Ga", "N", "Ga", "N", "Al", "N", "Ga", "N", "Al", "N", "Ga", "N", "Ga", "N", "Ga", "N", "Ga", "N", "Ga", "N", "Al", "N", "Ga", "N", "Ga", "N", "Al", "N", "Al", "N", "Al", "N", "Ga", "N", "Ga", "N", "Al", "N", "Ga", "N", "Ga", "N", "Ga", "N", "Ga", "N", "In", "N", "Al", "N", "Al", "N", "Al", "N", "Al", "N", "In", "N", "Al", "N", "Al", "N", "Al", "N", "Al", "N", "In", "N", "Al", "N", "Al", "N", "Al", "N", "In", "N", "Al", "N", "In", "N", "Al", "N", "Al", "N", "In", "N", "Al", "N", "Al", "N", "Al", "N", "Al", "N"], "positions_A": [[-0.002, 1.834, 1.246], [-0.004, 1.877, 3.152], [1.586, 0.923, 3.79], [1.552, 0.937, 0.621], [-0.001, 1.841, 6.356], [0.001, 1.798, 8.308], [1.588, 0.919, 8.894], [1.592, 0.921, 5.737], [-1.595, 4.593, 1.25], [-1.559, 4.571, 3.209], [0.002, 3.669, 3.798], [0.002, 3.635, 0.662], [-1.585, 4.591, 6.354], [-1.621, 4.614, 8.312], [0.005, 3.674, 8.888], [0.036, 3.692, 5.708], [3.184, 1.838, 1.224], [3.185, 1.839, 3.176], [4.777, 0.92, 3.801], [4.812, 0.934, 0.611], [3.184, 1.835, 6.376], [3.182, 1.834, 8.344], [4.777, 0.913, 8.883], [4.772, 0.88, 5.758], [1.593, 4.595, 1.251], [1.557, 4.574, 3.203], [3.179, 3.675, 3.812], [3.179, 3.68, 0.59], [1.587, 4.592, 6.354], [1.622, 4.614, 8.257], [3.177, 3.679, 8.87], [3.148, 3.691, 5.768], [-0.002, 1.834, 11.417], [-0.004, 1.877, 13.323], [1.586, 0.923, 13.961], [1.552, 0.937, 10.792], [-1.595, 4.593, 11.421], [-1.559, 4.571, 13.38], [0.002, 3.669, 13.969], [0.002, 3.635, 10.833], [3.184, 1.838, 11.395], [3.185, 1.839, 13.347], [4.777, 0.92, 13.972], [4.812, 0.934, 10.782], [1.593, 4.595, 11.422], [1.557, 4.574, 13.374], [3.179, 3.675, 13.983], [3.179, 3.68, 10.761], [0.014, 1.835, 16.53], [0.015, 1.711, 18.618], [1.579, 0.891, 19.151], [1.717, 0.845, 15.828], [-0.004, 1.798, 21.787], [-0.014, 1.81, 23.757], [1.592, 0.897, 24.365], [1.482, 0.834, 21.083], [-1.594, 4.614, 16.502], [-1.696, 4.683, 18.382], [-0.018, 3.708, 19.2], [-0.018, 3.819, 15.847], [-1.616, 4.593, 21.789], [-1.632, 4.587, 23.726], [-0.03, 3.68, 24.354], [-0.114, 3.601, 21.327], [3.171, 1.817, 16.539], [3.17, 1.826, 18.496], [4.784, 0.911, 19.1], [4.645, 0.863, 15.885], [3.193, 1.857, 21.756], [3.18, 1.849, 23.893], [4.755, 0.915, 24.429], [4.905, 0.982, 20.974], [1.582, 4.607, 16.494], [1.694, 4.664, 18.404], [3.198, 3.702, 19.023], [3.186, 3.665, 15.953], [1.656, 4.598, 21.824], [1.603, 4.586, 23.947], [3.189, 3.671, 24.46], [3.339, 3.761, 20.906], [0.014, 1.835, 26.938], [0.015, 1.711, 29.026], [1.579, 0.891, 29.559], [1.717, 0.845, 26.236], [-1.594, 4.614, 26.91], [-1.696, 4.683, 28.79], [-0.018, 3.708, 29.608], [-0.018, 3.819, 26.255], [3.171, 1.817, 26.947], [3.17, 1.826, 28.904], [4.784, 0.911, 29.508], [4.645, 0.863, 26.293], [1.582, 4.607, 26.902], [1.694, 4.664, 28.812], [3.198, 3.702, 29.431], [3.186, 3.665, 26.361]]}, "superlattice_after_relaxing": {"cell_A": [[6.364, 0.0, 0.0], [-3.182, 5.511, 0.0], [0.0, 0.0, 30.869]], "symbols": ["Al", "N", "Ga", "N", "Ga", "N", "Al", "N", "Ga", "N", "Al", "N", "Ga", "N", "Ga", "N", "Ga", "N", "Ga", "N", "Ga", "N", "Al", "N", "Ga", "N", "Ga", "N", "Al", "N", "Al", "N", "Al", "N", "Ga", "N", "Ga", "N", "Al", "N", "Ga", "N", "Ga", "N", "Ga", "N", "Ga", "N", "In", "N", "Al", "N", "Al", "N", "Al", "N", "Al", "N", "In", "N", "Al", "N", "Al", "N", "Al", "N", "Al", "N", "In", "N", "Al", "N", "Al", "N", "Al", "N", "In", "N", "Al", "N", "In", "N", "Al", "N", "Al", "N", "In", "N", "Al", "N", "Al", "N", "Al", "N", "Al", "N"], "positions_A": [[-0.011, 1.795, 1.233], [-0.008, 1.844, 3.14], [1.583, 0.909, 3.788], [1.557, 0.909, 0.58], [-0.003, 1.834, 6.349], [0.001, 1.797, 8.299], [1.587, 0.92, 8.89], [1.593, 0.914, 5.731], [-1.621, 4.579, 1.263], [-1.576, 4.558, 3.213], [-0.001, 3.648, 3.769], [-0.009, 3.621, 0.791], [-1.581, 4.582, 6.348], [-1.618, 4.614, 8.305], [0.006, 3.672, 8.886], [0.036, 3.681, 5.687], [3.175, 1.827, 1.194], [3.179, 1.828, 3.154], [4.771, 0.905, 3.796], [4.789, 0.908, 0.571], [3.182, 1.825, 6.375], [3.182, 1.831, 8.338], [4.779, 0.913, 8.878], [4.769, 0.873, 5.75], [1.606, 4.581, 1.257], [1.567, 4.56, 3.203], [3.175, 3.656, 3.822], [3.174, 3.665, 0.509], [1.582, 4.584, 6.344], [1.619, 4.614, 8.247], [3.177, 3.68, 8.854], [3.147, 3.68, 5.772], [0.001, 1.842, 11.427], [0.003, 1.892, 13.346], [1.616, 0.929, 13.947], [1.551, 0.946, 10.786], [-1.597, 4.598, 11.406], [-1.562, 4.581, 13.359], [0.006, 3.707, 13.96], [0.005, 3.64, 10.832], [3.186, 1.852, 11.376], [3.19, 1.864, 13.317], [4.759, 0.928, 13.96], [4.818, 0.942, 10.777], [1.601, 4.601, 11.412], [1.573, 4.583, 13.363], [3.187, 3.683, 13.998], [3.181, 3.689, 10.739], [0.017, 1.854, 16.528], [0.023, 1.724, 18.623], [1.587, 0.902, 19.154], [1.738, 0.872, 15.88], [0.002, 1.805, 21.794], [-0.015, 1.811, 23.766], [1.588, 0.897, 24.373], [1.485, 0.839, 21.09], [-1.577, 4.628, 16.503], [-1.686, 4.692, 18.389], [-0.01, 3.718, 19.208], [0.011, 3.842, 15.856], [-1.611, 4.599, 21.797], [-1.633, 4.588, 23.734], [-0.034, 3.679, 24.363], [-0.11, 3.607, 21.337], [3.186, 1.837, 16.565], [3.183, 1.84, 18.516], [4.796, 0.925, 19.115], [4.647, 0.871, 15.902], [3.196, 1.862, 21.76], [3.175, 1.848, 23.899], [4.751, 0.916, 24.427], [4.911, 0.989, 20.988], [1.595, 4.623, 16.521], [1.706, 4.678, 18.426], [3.21, 3.715, 19.037], [3.189, 3.68, 15.98], [1.659, 4.604, 21.831], [1.599, 4.586, 23.955], [3.187, 3.67, 24.459], [3.345, 3.768, 20.92], [-0.002, 1.823, 26.948], [-0.01, 1.692, 29.045], [1.584, 0.898, 29.54], [1.707, 0.84, 26.248], [-1.609, 4.607, 26.919], [-1.723, 4.672, 28.81], [-0.01, 3.71, 29.556], [-0.029, 3.812, 26.27], [3.167, 1.816, 26.938], [3.166, 1.824, 28.888], [4.755, 0.895, 29.526], [4.636, 0.86, 26.286], [1.58, 4.606, 26.892], [1.699, 4.667, 28.794], [3.169, 3.684, 29.45], [3.18, 3.661, 26.356]]}, "run_times": ["r²SCAN+rVV10 relaxation of the 32-atom cell in our DFT code (32 atoms): 13 s on 16 vCPUs (AMD EPYC).", "HSE06 levels of the 32-atom cell in our DFT code (32 atoms): 23 s on 16 vCPUs (AMD EPYC).", "r²SCAN+rVV10 relaxation of a random cell of 256 atoms in our DFT code, 12 runs (256 atoms): 140 to 280 s each on 32 vCPUs (AMD EPYC, Intel Xeon).", "HSE06 levels of a random cell of 256 atoms in our DFT code, 12 runs (256 atoms): 11 to 18 s each on one H200."]}